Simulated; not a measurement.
{"formula": "Rb2CuCl4", "space_group": "Cmce", "property": "relaxed structure and ground state", "method": {"name": "r²SCAN+D4", "program": "dft", "in_general": "The crystal is relaxed with density functional theory in a plane-wave PAW code, using r²SCAN+D4, with spin. That is r²SCAN, a meta-GGA functional, with the D4 correction for dispersion forces. DFT starts from a learned potential's guess (PET-MAD or PET-OMat) where that lies near the starting structure, and from the starting structure too where the guess goes far. A few collinear magnetic orders are tried wherever a moment survives, and the relaxation keeps the starting symmetry unless such an order lowers it. All this is at 0 K, for perfectly ordered crystals, without zero-point energy, spin–orbit coupling or a Hubbard U. D4 adds an attraction between pairs of atoms, whose strength goes by their elements, their numbers of neighbours and their estimated charges, and a term for triples. For many elements the pairs' strength can change abruptly with the number of neighbours, which put steps of up to 40 meV per atom in the energies of their measured crystals as we scaled the cells. Such steps turned up with Be, Na, Mg, K, Ca, Cr, Mn, Fe, Co, Ni, Rb, Sr, Tc, Ru, Pd, In, Sn, Cs, Ba, Eu, Re, Os, Tl and Pb, though seldom with some of them. Smaller ones, of up to about 7 meV per atom, also turned up with some of the other elements, most often Mo and W."}, "notes": ["The dispersion term of r²SCAN+D4 can change abruptly with an atom's number of neighbours. As we scaled measured crystals' cells, this put steps of up to 11 meV per atom in the energies of some with Rb. We didn't check this crystal or its elements' references for such a step. One could make its cell and energy wrong."], "structure": {"cell": {"a": 15.625, "b": 7.093, "c": 7.093}, "sites": [["Rb", "8d", 0.3606, 0, 0], ["Cu", "4a", 0, 0, 0], ["Cl", "8d", 0.1512, 0, 0], ["Cl", "8f", 0, 0.2266, 0.2266]], "relaxed_in": "r²SCAN+D4", "starting_structure": "a measured one from the Crystallography Open Database", "before_relaxation": {"space_group": "Cmce", "cell": {"a": 15.534, "b": 7.197, "c": 7.187}, "sites": [["Rb", "8d", 0.3584, 0, 0], ["Cu", "4a", 0, 0, 0], ["Cl", "8d", 0.1496, 0, 0], ["Cl", "8f", 0, 0.234, 0.232]]}}, "values": {"volume_Å3_per_atom": 28.08, "density_g_per_cm3": 3.18, "formation_energy_eV_per_atom": -1.657, "band_gap_eV": 0.75, "least_direct_gap_eV": 1.24, "magnetic_order": "ferromagnetic", "net_spin_moment_μB_per_formula_unit": 1.0, "largest_atomic_spin_moment_μB": 0.58}, "measured": ["Measured at an unlisted temperature: a = 15.534 Å, b = 7.197 Å and c = 7.187 Å (Witteveen et al., Materials Research Bulletin 9, 345, 1974; COD 1528214). The relaxed volume is 2.2% smaller. In the measured cell, the relaxed fractional coordinates put every atom within 0.07 Å of its measured place."], "notes_on_the_results": {"notes": ["Relaxed Rb₂CuCl₄: space group Cmce, 14 atoms in the primitive cell, 28.08 Å³ per atom, 3.18 g/cm³", "Neighbours: Rb has 9 Cl (1 at 3.27, 4 at 3.33 and 4 at 3.55 Å). Cu has 6 Cl (2 at 2.27, 2 at 2.36 and 2 at 2.74 Å) [CuCl₆ octahedron, uneven bonds]. Cl1 has 1 Cu at 2.36 Å and 5 Rb (1 at 3.27 and 4 at 3.55 Å). Cl2 has 2 Cu at 2.27 and 2.74 Å (180° apart) and 4 Rb at 3.33 Å.", "Formation energy: −1.657 eV per atom, from bcc Rb (space group Im-3m), fcc Cu (space group Fm-3m) and Cl₂ molecules.", "Magnetism: undecided, since the lowest states are too close to rank with confidence. One has opposed spins and no net moment, and the results here are for another, which is ferromagnetic, with a net moment of 1.00 μB per formula unit (μ₀M = 0.059 T). The pairs that Cl bridges at over 140° are Cu–Cl–Cu at 5.02 Å (180°). The moments within atomic spheres, whose radii are about 0.4 of each atom's shortest bond and so grow with it, are Cu 0.58, Cl1 0.09, Cl2 0.08 μB.", "No state is clearly lower than this one, of those found from ten collinear starts. On the structure relaxed from parallel spins, rougher runs with fewer k-points give the states these energies in meV per Cu, by the share of Cu–Cu pairs that are opposed: none at 5.02 Å and all at 8.58 Å, −0.2; parallel, 0; 1/4 at 5.02 Å and 1/4 at 8.58 Å, +4.1; half at 5.02 Å and none at 8.58 Å, +7.9; all at 5.02 Å and all at 8.58 Å, +24. With the full k-points, and relaxed only where that promised a gain, the best other state lies 0.2 meV per Cu lower. That is within these runs' error, and here parallel spins are shown. The list leaves out further states, from +7.9 up.", "Band gap (r²SCAN+D4): 0.75 eV, from the top of the valence bands at the zone-boundary point k = (1, 0, 0) in the majority spin to the bottom of the conduction bands at a point near k = (0, 0.53, 0) in the other. The least direct gap within one spin is 1.24 eV, at a point near k = (1, 0.39, 0). Here k is in the reciprocal axes of the conventional cell."]}, "run_times": {"this_calculation": ["r²SCAN+D4 single point, 7 runs (14 atoms): from 6 s (36 k-points, light settings) to 17 s (48 k-points, spin-polarised, light settings) on 4 vCPUs, summing to 83 s.", "r²SCAN+D4 single point, 10 runs (spin-polarised): from 8 s (28 atoms, 18 k-points, light settings) to 56 s (56 atoms, 16 k-points, light settings) on 16 vCPUs, summing to 3.7 min.", "r²SCAN+D4 relaxation (14 atoms, 75 k-points, spin-polarised, 8 steps): 21 s on 16 vCPUs (Intel Xeon).", "r²SCAN+D4 single point with band energies, 5 runs (14 atoms, 120 k-points, spin-polarised): from 10 s (bands at 19 k-points) to 15 s (bands at 33 k-points) on 16 vCPUs, summing to 64 s.", "Together these used 87 vCPU-minutes."]}}